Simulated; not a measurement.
{"formula": "InP", "space_group": "F-43m", "property": "the optical frequencies, with the atoms that move in each", "method": {"name": "lattice dynamics at Γ, starting from the crystal as relaxed in B3LYP", "program": "our DFT code", "run_in": "B3LYP", "as_run": ["Our DFT code calculated the vibrations at Γ by perturbation theory in B3LYP, for the relaxed crystal."], "in_general": "The harmonic frequencies at the zone centre of the primitive cell are calculated in the ground state's own method and magnetic order, for a metal or an insulator. They leave out the longitudinal shift, anharmonicity and the rest of the zone, so they can't show that a crystal is stable. Against 15 or more crystals' measurements, r²SCAN's and HSE06's highest frequency was typically 2 or 3% off, more if soft. Our DFT code gives the force constants, or VASP the forces on displaced atoms, from which our own scripts take them. The scripts impose the crystal's symmetry and the acoustic sum rule, and find the modes."}, "notes": ["Our DFT code calculated the vibrations at Γ by perturbation theory in B3LYP, for the relaxed crystal."], "structure": {"cell": {"a": 5.986}, "sites": [["In", "4a", 0, 0, 0], ["P", "4c", 0.25, 0.25, 0.25]], "relaxed_in": "B3LYP", "starting_structure": "a measured one from the Crystallography Open Database"}, "values": {"lowest_optical_vibration_at_Γ_in_cm⁻¹": 287, "highest_vibration_at_Γ_without_the_longitudinal_shift_in_cm⁻¹": 287}, "notes_on_the_results": {"notes": ["Optical vibrations at Γ in cm⁻¹: 287 (×3). Its kinetic energy is 79% P and 21% In. In a polar crystal these are the transverse frequencies.", "Each element's frequency in cm⁻¹, if one of its atoms moved in every primitive cell, all in step, with the other atoms held, as a root mean square over sites and directions: In 132 and P 255. The root mean square of all the frequencies at Γ, with the three acoustic ones as zero, is 203 cm⁻¹."]}, "run_times": {"this_calculation": ["Our DFT code, B3LYP DFPT Γ-point phonons with their ground state (2 atoms, 9×9×9 k-mesh): 1.7 min on 32 vCPUs (AMD EPYC)."]}}